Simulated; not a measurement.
{"material": "amorphous Ga₁₅Sb₁₃Te₇₂", "nominal_atomic_percent": {"Ga": 15.0, "Sb": 13.0, "Te": 72.0}, "how_its_cells_were_made": "A learned potential (a NEP) cooled 6 melts of about 100 atoms (starting temperature 1200 K) at 0.7 K/ps, under 0.3 GPa, and another, PET-MAD, annealed them. VASP, in r²SCAN+rVV10 without spin, then relaxed each glass's atoms and volume at 0 K. The melts were cooled under a load, which was chosen to bring six trial glasses near their measured densities. So fast a quench leaves more disorder than a real glass has, and the composition may really crystallise or unmix.", "cell": "Number 3 of 6. One cell's values scatter about the glass's.", "atoms_in_the_cell": {"Ga": 15, "Sb": 13, "Te": 72}, "structure": {"method": "A learned potential's quench, last relaxed in r²SCAN+rVV10 by our DFT code.", "cubic_cell_side_angstrom": 15.131, "positions_angstrom": {"Ga": [[14.19, 12.11, 9.28], [13.8, 12.14, 12.99], [2.92, 6.91, 9.44], [11.83, 1.1, 7.91], [2.09, 9.06, 1.89], [3.19, 1.67, 7.94], [9.26, 3.91, 12.07], [4.4, 5.99, 1.78], [9.94, 4.32, 8.76], [9.24, 8.41, 4.66], [10.78, 4.47, 0.83], [11.35, 14.71, 4.81], [7.32, 3.45, 1.05], [5.6, 8.68, 4.36], [14.42, 4.56, 14.77]], "Sb": [[12.31, 6.17, 5.21], [5.13, 5.98, 12.22], [14.85, 7.91, 7.7], [11.94, 8.11, 14.03], [0.28, 3.76, 7.44], [1.67, 14.12, 0.24], [2.45, 10.54, 9.2], [5.19, 12.76, 13.05], [5.39, 14.17, 8.99], [8.91, 14.25, 1.22], [9.43, 11.08, 13.4], [11.86, 10.58, 6.27], [2.95, 1.13, 11.8]], "Te": [[8.9, 9.35, 7.11], [0.48, 5.88, 9.67], [0.06, 1.69, 5.08], [2.97, 13.62, 10.51], [9.07, 2.11, 10.08], [10.31, 5.95, 10.82], [6.15, 8.99, 7.06], [13.27, 4.13, 12.5], [8.46, 13.79, 7.49], [3.18, 4.13, 6.82], [4.57, 1.94, 3.49], [3.27, 8.57, 11.47], [11.74, 12.24, 8.51], [0.24, 2.5, 0.9], [7.73, 12.19, 5.2], [7.9, 5.07, 7.25], [2.32, 3.52, 4.18], [2.81, 8.42, 7.29], [14.83, 13.74, 2.28], [4.91, 5.26, 9.44], [4.19, 15.03, 6.3], [13.47, 14.85, 6.36], [0.13, 6.43, 5.24], [7.65, 2.76, 3.64], [14.71, 8.89, 14.4], [14.14, 13.99, 11.13], [7.3, 13.97, 11.53], [3.68, 12.46, 2.75], [5.1, 6.17, 4.26], [14.66, 10.68, 5.61], [10.67, 12.3, 4.12], [0.88, 1.51, 9.16], [2.96, 4.21, 12.92], [9.05, 5.78, 4.86], [3.48, 9.68, 14.92], [12.58, 13.11, 0.01], [8.55, 5.76, 1.0], [8.37, 11.64, 10.49], [9.59, 0.91, 6.35], [4.65, 3.43, 0.97], [7.81, 7.83, 10.82], [7.01, 12.12, 0.06], [5.23, 11.64, 6.65], [11.5, 0.54, 10.43], [12.19, 3.66, 7.52], [10.52, 13.86, 13.52], [5.16, 1.79, 9.75], [12.89, 5.91, 1.29], [10.72, 9.93, 0.68], [5.47, 7.69, 0.11], [10.59, 3.09, 3.21], [12.02, 7.4, 7.77], [11.1, 2.85, 13.81], [1.32, 11.94, 13.65], [8.64, 8.26, 13.42], [12.03, 10.28, 12.01], [1.34, 6.27, 14.16], [1.76, 6.38, 1.85], [7.35, 15.05, 3.59], [1.88, 14.2, 4.06], [4.64, 0.25, 13.97], [7.58, 9.7, 3.06], [0.91, 12.39, 7.35], [3.24, 10.03, 4.07], [5.81, 9.99, 10.89], [11.67, 8.52, 3.69], [14.75, 9.84, 1.82], [0.25, 0.9, 13.74], [15.06, 9.87, 10.33], [11.61, 0.67, 2.4], [8.23, 1.39, 14.81], [6.78, 3.75, 12.89]]}}, "density": {"method": "The volume that VASP's r²SCAN+rVV10 gave after the learned potential's quench.", "known_error": "It was about 4% under the measured density in 32 chalcogenide glasses and films.", "g_per_cm3": 5.66}, "thermal_conductivity": {"method": "Calculated by the harmonic theory of Allen and Feldman, in r²SCAN+rVV10 without spin, by our plane-wave PAW DFT code. That relaxed the cell's atoms again at its volume, to 0.003 eV/Å, and found its force constants by perturbation theory, at 420 eV and Γ. They were interpolated to 4×4×4 wavevectors. The long-ranged forces of the Born charges are left out in this cell, where the filled and empty levels at that k-point, which may be a defect's, lie within 0.5 eV, and the levels there are smeared by 0.05 eV. A mode's diffusivity sums its couplings to the others by the heat flux, and we gave that sum's delta function a Gaussian's standard deviation of 0.28 meV, which is four spacings of the lower half of the modes. The modes have Bose–Einstein statistics, and the structure is frozen at every temperature. Anharmonicity, the long free paths of sound waves, any electrons' heat and a film's interfaces are left out.", "known_error": "It usually reads low, and it failed its check on changes. For about 35 chalcogenide glasses and films at room temperature, it gave a median of about 0.75 of the measured value, and 0.6 to 1.15 for eight in ten. Most bulk selenides read about 0.7, as did Ge₂Sb₂Te₅, the best-measured film, while one laboratory's films and two Te-rich glasses mostly read high. It followed the changes among bulk Ge–Ga–Se glasses, but among like tellurides it did worse than assuming none. Other temperatures are unchecked, and many such glasses soften or crystallise below 600 K.", "cautions": ["Some of these results are doubtful; see the notes after them."], "at_300_k_w_per_m_k": 0.154, "along_x_y_and_z_at_300_k_w_per_m_k": [0.165, 0.158, 0.14], "by_temperature_w_per_m_k": {"100 K": 0.145, "150 K": 0.151, "200 K": 0.153, "250 K": 0.154, "300 K": 0.154, "400 K": 0.155, "500 K": 0.155, "600 K": 0.155}, "notes_on_the_results": {"cautions": ["In this cell, some interpolated modes away from Γ are imaginary, and are left out."]}}, "run_times": ["r²SCAN+rVV10 relaxation, perturbation theory and Allen–Feldman sums in our DFT code (100 atoms): 4,423 s on 16 vCPUs (AMD EPYC)."]}